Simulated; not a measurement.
{"formula": "Zn4MnTe4Se", "space_group": "I-4", "property": "relaxed structure and formation energy", "method": {"name": "r²SCAN+rVV10", "program": "dft", "known_error": "On compounds with a large volume per atom in our tests, it missed measured formation enthalpies by 0.06 eV per atom and volumes by 1.7% on average. Its competing phases and elements may have used any of our builds. Put on one zero, their energies agreed within 0.13 meV per atom in nine of ten, but about one magnetic run in fifty ended in another state."}, "notes": ["A learned potential took the relaxation's first steps, and DFT finished it. No distortion of lower symmetry was looked for, except any that an order of spins or orbitals brings, so the crystal may be unstable against one.", "The values with spin–orbit coupling rest on a further run, with no atom moved and the spins started along c. All the others leave it out.", "The hull is built from a list of measured and predicted phases of these elements, in the same method. Most of those were relaxed by a learned potential and then loosely by DFT, which in a few left the potential's cell as it was.", "In our tests the cohesive energies of 22 transition metals missed by 0.4 eV per atom on average, and a compound carries its elements' errors in proportion.", "Our list of phases has no other structure of this formula, so none was compared.", "Its gap is called direct or indirect in the zone of the magnetic cell, which is twice as large as the crystal's primitive cell and folds its bands.", "Without a U, the gap in r²SCAN+rVV10 of a compound with moments on an open d shell can be several times too narrow.", "With spin–orbit coupling a gap in r²SCAN+rVV10 is usually too narrow, so it needn't be nearer the real one than the gap without.", "r²SCAN+rVV10 can choose the wrong magnetic order, or give one to a crystal that really has none."], "caution": "Some of these results are doubtful; see the notes after them.", "structure": {"cell": {"a": 9.534, "c": 6.04}, "sites": [["Zn", "8g", 0.0953, 0.3108, 0.4849], ["Mn", "2a", 0, 0, 0], ["Te", "8g", 0.1028, 0.7927, 0.7426], ["Se", "2c", 0, 0.5, 0.25]], "relaxed_in": "r²SCAN+rVV10", "before_relaxation": {"source": "a calculated one, made by putting other elements into a structure from the Materials Project or the Crystallography Open Database and relaxing it with the learned potential PET-OMat", "space_group": "I-4", "cell": {"a": 9.679, "c": 6.122}, "sites": [["Zn", "8g", 0.0961, 0.3101, 0.4855], ["Mn", "2a", 0, 0, 0], ["Te", "8g", 0.1016, 0.7942, 0.7447], ["Se", "2c", 0, 0.5, 0.25]]}}, "values": {"formation_energy_eV_per_atom": -0.575, "energy_above_hull_meV_per_atom": 38, "cohesive_energy_eV_per_atom": 2.87, "band_gap_eV": 1.93, "gap_is_direct": true, "least_direct_gap_eV": 1.93, "density_g_per_cm3": 5.48, "volume_Å3_per_atom": 27.45, "magnetic_order": "antiferromagnetic", "kind_of_order_is_decided_in_this_method": true, "net_moment_μB_per_formula_unit": 0.0, "formation_energy_with_spin_orbit_eV_per_atom": -0.567, "band_gap_with_spin_orbit_eV": 1.73, "dimensions_of_bonding": 3, "is_polar": false, "nearest_neighbours_Å": {"Zn–Se": 2.47, "Zn–Te": 2.63, "Mn–Te": 2.7}, "neighbours": {"Zn": "1 Se at 2.47 Å and 3 Te (1 at 2.63 and 2 at 2.64 Å) [ZnSeTe₃ tetrahedron, angles 105 to 114°]", "Mn": "4 Te at 2.70 Å [MnTe₄ tetrahedron]", "Te": "3 Zn (1 at 2.63 and 2 at 2.64 Å) and 1 Mn at 2.70 Å", "Se": "4 Zn at 2.47 Å"}, "lowest_mixture_of_other_formulas": [{"formula": "ZnTe", "space_group": "F-43m", "share_of_atoms": 0.8, "formation_energy_eV_per_atom": -0.534, "structure_is_from": "the Materials Project"}, {"formula": "MnSe", "space_group": "P6_3/mmc", "share_of_atoms": 0.2, "formation_energy_eV_per_atom": -0.93, "structure_is_from": "the Materials Project"}], "energy_above_that_mixture_meV_per_atom": 38}, "notes_on_the_results": {"notes": ["Through its 3 Te and 1 Se, Zn shares corners with 9 Zn (Zn–Se/Te–Zn 109 to 112°) and 3 Mn. Through its 4 Te, Mn shares corners with 12 Zn.", "The formation energy is relative to hcp Zn, antiferromagnetic δ-Mn (lower in r²SCAN+rVV10 than its usual form), trigonal Te and trigonal Se.", "Its band edges weren't searched for again with spin–orbit coupling, so its gap with that may be too wide."]}, "run_times": {"relaxation_and_ground_state": ["The learned potential PET-OMat, first guess at the structure, which DFT may not use (10 atoms): 7 s on 4 vCPUs (AMD EPYC).", "r²SCAN+rVV10 single point, 5 runs (spin-polarised): from 13 s (10 atoms, 32 k-points, light settings) to 69 s (20 atoms, 80 k-points) on 4 vCPUs, summing to 2.4 min.", "r²SCAN+rVV10 single point, 2 runs (20 atoms, 16 k-points, spin-polarised, light settings): 10 to 13 s each on 16 vCPUs (AMD EPYC).", "r²SCAN+rVV10 relaxation (10 atoms, 32 k-points, spin-polarised, 4 steps): 7 s on 16 vCPUs (AMD EPYC).", "r²SCAN+rVV10 single point with band energies, 2 runs (20 atoms, spin-polarised): 57 s (12 k-points, bands at 11 k-points) and 11 min (80 k-points, bands at 38 k-points) on 4 vCPUs (AMD EPYC).", "r²SCAN+rVV10 single point with band energies (20 atoms, 80 k-points, bands at 3 k-points, spin-polarised): 34 s on 16 vCPUs (AMD EPYC).", "r²SCAN+rVV10+SOC single point with band energies (20 atoms, 12 k-points, bands at 11 k-points): 14 s on one H100 GPU.", "Together these used 74 vCPU-minutes and 14 s of an H100."]}}